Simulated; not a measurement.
{"formula": "Li2In2SiSe6", "space_group": "Cc", "property": "effective masses", "method": {"name": "r²SCAN+rVV10 without spin–orbit coupling or phonons, as the bare bands' conductivity masses, averaged over each edge's carriers at 300 K", "program": "The DFT code and BoltzTraP2 26.3.1", "known_error": "In our tests against HSE06 with spin–orbit coupling, r²SCAN's mean masses were 8% off for the electrons of 12 semiconductors and 13% off for the holes of nine, which were mostly too light."}, "notes": ["A carrier's mass is the harmonic mean over directions.", "The distance to the next band is the least at one k-point, among the states within 0.1 eV of the edge.", "Spin–orbit coupling on its heavy atoms can change the masses markedly.", "The remaining notes are on the crystal's structure and ground state.", "The gap in r²SCAN+rVV10 is typically 20 to 30% too narrow, by our tests."], "structure": {"cell": {"a": 12.67, "b": 7.368, "c": 12.614, "beta": 109.92}, "sites": [["Li", "4a", 0, 0.1016, 0], ["Li", "4a", 0.2102, 0.3007, 0.6654], ["In", "4a", 0.0222, 0.4035, 0.3127], ["In", "4a", 0.3441, 0.0674, 0.0095], ["Si", "4a", 0.2749, 0.2328, 0.2516], ["Se", "4a", 0.0178, 0.2544, 0.4978], ["Se", "4a", 0.1979, 0.2638, 0.0627], ["Se", "4a", 0.2044, 0.0191, 0.8029], ["Se", "4a", 0.2305, 0.4795, 0.335], ["Se", "4a", 0.3959, 0.2364, 0.6222], ["Se", "4a", 0.4635, 0.2485, 0.3021]], "relaxed_in": "r²SCAN+rVV10", "starting_structure": "a measured one from the Crystallography Open Database"}, "values": {"electron_mass_mₑ": 0.35, "electron_masses_by_direction_mₑ": {"at 15° from [101]": 0.31, "across that direction": 0.38}, "electron_density_of_states_mass_mₑ": 0.34, "effective_density_of_conduction_states_at_300_K_per_cm3": 4.9e+18, "conduction_bottom_at": "Γ", "distance_to_the_next_conduction_band_eV": 0.52, "hole_mass_mₑ": 1.3, "hole_masses_by_direction_mₑ": {"at 9° from [10−1]": 1.0, "along b": 1.1, "at 10° from [101]": 1.9}, "hole_density_of_states_mass_mₑ": 1.6, "effective_density_of_valence_states_at_300_K_per_cm3": 5.2e+19, "valence_top_at": "Γ", "distance_to_the_next_valence_band_eV": 0.0}, "ground_state": {"method": "r²SCAN+rVV10", "program": "dft", "energy_above_hull_meV_per_atom": 0, "magnetic_order": "none"}, "run_times": {"this_property": ["r²SCAN+rVV10 single point with band energies, 6 runs (22 atoms, 24 k-points): from 22 s (bands at 34 k-points) to 2.2 min (bands at 320 k-points) on 16 vCPUs (AMD EPYC), summing to 7.8 min.", "r²SCAN+rVV10 single point with band energies (22 atoms, 24 k-points, bands at 1 k-point): 31 s on 4 vCPUs (AMD EPYC).", "BoltzTraP2, band interpolation and Boltzmann transport (22 atoms, 8 bands, 566 irreducible k-points): 19 s on 4 vCPUs (AMD EPYC).", "Together these used 2.1 vCPU-hours."]}}